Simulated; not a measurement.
{"material": "amorphous SiO₂/largely crystalline HfO₂ with an oxide layer of 75% Sn and 25% Ga", "family": "dipole layers between amorphous silica and largely crystalline hafnia", "design": {"dopant": "Sn", "codopant": "Ga", "share": 25}, "added_cations_1e14_per_cm2": {"Ga": 1.81, "Sn": 5.44}, "method": "Learned potentials made this structure. NEP89 quenched the two films, and PET-MAD relaxed them, and then, with every mass set to 25 u, melted the middle of the stack at 5000 K, held it at 3200 K for 4.5 ps, cooled it to 1400 K in 9 ps and then to 100 K, and relaxed it. r²SCAN at 500 eV (PAW, Γ point, dipole correction) then relaxed it for up to 12 steps, towards 0.12 eV/Å. Atoms tagged 0 stayed where the potentials put them, and those tagged 2 moved as one body. The undoped stacks' and crystalline oxides' values were calculated beforehand in the DFT code, with the same PAW files. A threshold shift is the vacuum step of a blank, which is the same stack with a layer of HfO₂, less this stack's.", "check_against_measurements": "This method missed its check: for six elements, differences between mean shifts were 0.32 V off, where 0.25 was allowed and predicting no change gives 0.44. That supports a large change's direction, and not its size. The other quantities are unchecked. No measured shift was compared for Ga. No measured shift was compared for Sn.", "limits": "There is no silicon channel, gate metal or fixed charge, and the layer was put at the interface by hand. The potentials have no explicit long-range electrostatics. PET-MAD's energies favour large dipoles more than r²SCAN's do, so it probably exaggerates differences between layers. The slab's free faces can set its gap. The melt's height is fixed by an assumed volume for each oxide, which the added thickness mostly repeats.", "note": "This is one small glass. Its step scatters from glass to glass by 0.6 to 1.2 V, depending on the layer, so only the mean of many is a prediction. A state's shares are as the DFT code divides it among the atoms, and another division would give other shares.", "zero_of_the_shifts": "The blank only adds HfO₂ to HfO₂, which should shift nothing, yet its vacuum step lies 0.26 ± 0.05 V from that of the stack with no layer, for an unknown cause. So the zero of these shifts is unsure by about that much, and those from the blank were mostly more negative than the measured ones.", "threshold_shift_of_all_cells_V": {"mean": 0.114, "standard_error": 0.069, "cells": 120, "mean_from_the_stack_with_no_layer": 0.375}, "r2SCAN": {"vacuum_step_hafnia_less_silica_eV": -0.67, "slab_gap_eV": 1.97, "highest_filled_state_shares": {"O": 0.94, "Si": 0.0, "Hf": 0.04, "Ga": 0.01, "Sn": 0.01}, "lowest_empty_state_shares": {"O": 0.58, "Si": 0.02, "Hf": 0.04, "Ga": 0.01, "Sn": 0.35}, "threshold_shift_V": -0.922, "largest_force_left_eV_per_angstrom": 0.085, "dopants": {"Ga": {"effective_coordination_number": 4.67, "oxygen_bond_angstrom": 1.917, "share_of_its_oxygens_on_Si": 0.1, "share_of_its_oxygens_on_Hf": 0.7}, "Sn": {"effective_coordination_number": 4.67, "oxygen_bond_angstrom": 2.019, "share_of_its_oxygens_on_Si": 0.24, "share_of_its_oxygens_on_Hf": 0.6}}, "Si_O_Si_bridges": 43, "oxygens_on_one_Si": 10, "O_O_bonds": 0}, "structure_from_the_learned_potentials": {"cell_angstrom": [10.5, 10.5, 29.0], "elements": "O O O Si O O Si O O Si Si Si O O Si Si O Si O Si O Si Si Si O O Si O Si O O O Si Si O O Si O O Si O O Si O O O O O O O O O O Si O Si Si O O Si O O O O O O O O Si O O O O O O O Hf Hf Hf Hf Hf Hf O Hf O Hf O O O O Hf O Hf O O O Hf O O Hf O O O O O O Hf Hf O O O O Hf Hf O O O O O O O O O O Hf O O O O O Hf Hf Hf Hf O Hf O Hf O O O O O Hf O O O Ga O O O O O O O Sn Ga Sn Sn Sn O Sn O O O Sn O", "tags": "10010000100000111011110111110010001010000100001011110011000110000111010121122221211111121222112222112211111121212121211121222121221122221212122111111111111111111111111", "positions_angstrom": [[1.509, 10.07, 12.993], [1.394, 6.51, 7.373], [8.62, 4.161, 5.115], [0.254, 6.765, 10.936], [8.257, 10.079, 8.655], [5.277, 7.773, 5.587], [3.845, 8.242, 6.155], [9.301, 0.424, 6.554], [1.777, 6.216, 10.795], [4.896, 7.31, 8.866], [1.675, 0.043, 8.741], [8.517, 4.153, 8.243], [9.757, 8.275, 7.287], [2.667, 0.768, 7.704], [7.422, 0.68, 9.672], [9.087, 1.795, 12.178], [4.99, 3.26, 11.978], [6.628, 7.547, 6.441], [4.091, 5.896, 9.271], [1.563, 0.702, 11.827], [4.135, 1.968, 9.866], [4.162, 1.622, 16.231], [4.367, 3.67, 6.158], [5.424, 4.759, 12.392], [8.319, 0.974, 11.002], [9.604, 5.824, 11.636], [8.385, 4.783, 11.277], [1.293, 1.607, 18.3], [2.022, 5.938, 5.99], [6.277, 7.185, 8.008], [5.04, 7.944, 10.323], [3.202, 4.806, 6.024], [3.911, 0.792, 6.693], [8.727, 9.536, 7.205], [6.689, 2.16, 9.265], [3.847, 7.892, 7.759], [1.324, 8.477, 13.112], [3.892, 2.138, 5.735], [4.679, 3.568, 7.747], [0.535, 7.675, 8.093], [0.061, 2.708, 6.284], [8.819, 3.381, 11.882], [7.195, 4.681, 5.786], [7.486, 8.92, 6.373], [1.434, 8.998, 8.337], [0.747, 5.16, 5.273], [1.433, 5.11, 13.999], [3.81, 9.864, 5.913], [10.332, 7.111, 9.436], [6.136, 10.346, 10.115], [1.068, 4.033, 17.919], [2.749, 1.78, 12.143], [7.202, 4.192, 7.324], [10.064, 4.243, 5.935], [5.967, 8.645, 15.646], [3.181, 5.505, 10.536], [5.148, 2.332, 8.676], [7.341, 6.294, 5.725], [0.371, 0.977, 8.54], [3.658, 2.696, 11.201], [1.933, 0.083, 10.354], [2.702, 7.331, 5.401], [9.688, 4.899, 7.386], [8.979, 2.593, 8.36], [5.714, 4.137, 5.308], [6.989, 3.478, 15.585], [2.803, 3.948, 10.632], [8.246, 4.811, 9.674], [9.943, 1.676, 7.408], [4.153, 5.737, 11.878], [5.21, 1.019, 7.689], [4.392, 9.921, 12.951], [9.991, 0.84, 23.885], [9.318, 9.162, 16.56], [5.301, 0.958, 15.34], [1.242, 3.234, 21.869], [2.994, 4.651, 22.35], [1.242, 1.988, 23.456], [8.248, 7.233, 23.46], [1.346, 2.643, 16.472], [6.494, 4.652, 22.349], [8.103, 3.042, 19.622], [8.343, 4.817, 18.432], [10.322, 5.678, 18.64], [10.403, 1.331, 16.249], [9.916, 0.648, 18.335], [6.6, 9.635, 20.221], [8.253, 8.482, 21.877], [10.121, 3.792, 15.503], [1.244, 5.761, 22.069], [9.995, 9.897, 22.363], [1.245, 8.483, 21.876], [1.409, 3.086, 19.816], [9.666, 7.258, 19.76], [9.998, 8.529, 23.839], [2.993, 8.531, 23.833], [8.243, 1.986, 23.455], [2.991, 3.284, 23.825], [6.983, 9.37, 13.133], [5.365, 4.487, 16.042], [9.992, 3.282, 23.83], [4.742, 0.513, 22.066], [9.82, 9.778, 20.001], [4.449, 9.423, 18.046], [7.535, 7.705, 18.143], [0.032, 6.563, 16.694], [6.516, 5.843, 18.723], [8.638, 2.396, 15.621], [4.745, 5.765, 22.061], [5.08, 5.057, 13.95], [6.491, 3.282, 23.82], [3.121, 1.687, 19.981], [2.991, 9.899, 22.359], [4.422, 7.756, 16.773], [2.998, 6.088, 23.878], [6.496, 1.965, 19.787], [8.245, 0.509, 22.07], [10.29, 4.467, 20.243], [9.864, 1.972, 19.823], [8.39, 1.863, 17.684], [2.993, 0.843, 23.881], [6.23, 6.253, 16.589], [1.241, 0.511, 22.072], [4.74, 3.239, 21.866], [6.493, 9.9, 22.358], [2.944, 9.402, 20.152], [6.495, 6.089, 23.877], [3.01, 4.245, 20.203], [8.249, 3.234, 21.868], [8.246, 5.762, 22.066], [2.999, 0.309, 18.504], [4.807, 2.982, 19.66], [4.742, 1.989, 23.45], [4.746, 7.235, 23.456], [9.994, 6.087, 23.882], [9.995, 4.648, 22.354], [4.598, 6.911, 18.607], [1.245, 7.234, 23.461], [5.271, 4.229, 18.031], [6.496, 8.531, 23.83], [6.536, 7.078, 20.313], [4.744, 8.487, 21.874], [6.491, 0.842, 23.879], [0.953, 8.395, 19.816], [6.901, 5.179, 11.902], [1.106, 9.599, 18.092], [0.165, 1.496, 11.91], [5.653, 9.983, 14.308], [6.459, 4.422, 20.25], [4.468, 1.681, 17.855], [8.449, 6.489, 14.781], [8.682, 1.617, 13.746], [1.496, 6.811, 18.893], [2.68, 0.916, 16.321], [3.673, 3.15, 15.819], [7.778, 7.784, 16.166], [8.041, 8.276, 19.967], [10.27, 5.76, 14.879], [5.683, 9.269, 11.638], [3.179, 6.034, 13.987], [2.753, 7.716, 13.113], [0.727, 8.487, 16.391], [3.743, 5.991, 15.864], [0.474, 7.951, 14.422], [2.67, 8.406, 16.122], [5.0, 8.472, 19.828], [0.381, 8.068, 11.857]]}, "structure_after_r2SCAN": {"cell_angstrom": [10.5, 10.5, 29.0], "elements": "O O O Si O O Si O O Si Si Si O O Si Si O Si O Si O Si Si Si O O Si O Si O O O Si Si O O Si O O Si O O Si O O O O O O O O O O Si O Si Si O O Si O O O O O O O O Si O O O O O O O Hf Hf Hf Hf Hf Hf O Hf O Hf O O O O Hf O Hf O O O Hf O O Hf O O O O O O Hf Hf O O O O Hf Hf O O O O O O O O O O Hf O O O O O Hf Hf Hf Hf O Hf O Hf O O O O O Hf O O O Ga O O O O O O O Sn Ga Sn Sn Sn O Sn O O O Sn O", "tags": "10010000100000111011110111110010001010000100001011110011000110000111010121122221211111121222112222112211111121212121211121222121221122221212122111111111111111111111111", "positions_angstrom": [[1.664, 10.102, 12.952], [1.394, 6.51, 7.373], [8.62, 4.161, 5.115], [0.36, 6.78, 10.913], [8.257, 10.079, 8.655], [5.277, 7.773, 5.587], [3.845, 8.242, 6.155], [9.301, 0.424, 6.554], [1.875, 6.242, 10.724], [4.896, 7.31, 8.866], [1.675, 0.043, 8.741], [8.517, 4.153, 8.243], [9.757, 8.275, 7.287], [2.667, 0.768, 7.704], [7.435, 0.704, 9.654], [9.18, 1.786, 12.126], [5.103, 3.277, 11.938], [6.628, 7.547, 6.441], [4.156, 5.871, 9.237], [1.662, 0.73, 11.797], [4.154, 1.974, 9.872], [4.544, 1.701, 16.077], [4.367, 3.67, 6.158], [5.569, 4.778, 12.32], [8.357, 0.998, 10.965], [9.754, 5.814, 11.64], [8.523, 4.79, 11.266], [1.7, 1.667, 18.14], [2.022, 5.938, 5.99], [6.277, 7.185, 8.008], [5.034, 7.955, 10.313], [3.202, 4.806, 6.024], [3.911, 0.792, 6.693], [8.727, 9.536, 7.205], [6.695, 2.184, 9.25], [3.847, 7.892, 7.759], [1.546, 8.504, 13.004], [3.892, 2.138, 5.735], [4.679, 3.568, 7.747], [0.535, 7.675, 8.093], [0.061, 2.708, 6.284], [8.945, 3.382, 11.859], [7.195, 4.681, 5.786], [7.486, 8.92, 6.373], [1.434, 8.998, 8.337], [0.747, 5.16, 5.273], [1.764, 5.176, 13.931], [3.81, 9.864, 5.913], [10.353, 7.105, 9.437], [6.132, 10.382, 10.07], [1.441, 4.085, 17.745], [2.828, 1.81, 12.162], [7.202, 4.192, 7.324], [10.064, 4.243, 5.935], [6.371, 8.76, 15.547], [3.268, 5.507, 10.524], [5.148, 2.332, 8.676], [7.341, 6.294, 5.725], [0.371, 0.977, 8.54], [3.739, 2.718, 11.217], [2.013, 0.103, 10.33], [2.702, 7.331, 5.401], [9.688, 4.899, 7.386], [8.979, 2.593, 8.36], [5.714, 4.137, 5.308], [7.36, 3.599, 15.45], [2.871, 3.962, 10.661], [8.337, 4.827, 9.671], [9.943, 1.676, 7.408], [4.29, 5.743, 11.821], [5.21, 1.019, 7.689], [4.611, 10.028, 12.974], [10.411, 0.915, 23.724], [9.707, 9.228, 16.417], [5.721, 1.057, 15.214], [1.662, 3.308, 21.708], [3.414, 4.725, 22.19], [1.661, 2.062, 23.296], [8.667, 7.307, 23.299], [1.723, 2.689, 16.314], [6.913, 4.726, 22.189], [8.506, 3.106, 19.484], [8.752, 4.876, 18.265], [10.723, 5.734, 18.5], [10.774, 1.398, 16.094], [10.316, 0.707, 18.181], [7.025, 9.708, 20.045], [8.673, 8.556, 21.717], [10.422, 3.833, 15.344], [1.663, 5.836, 21.909], [10.414, 9.971, 22.202], [1.665, 8.557, 21.716], [1.824, 3.15, 19.657], [10.083, 7.319, 19.612], [10.417, 8.603, 23.679], [3.413, 8.605, 23.672], [8.663, 2.06, 23.294], [3.411, 3.358, 23.664], [7.172, 9.3, 12.938], [5.723, 4.578, 15.924], [10.412, 3.356, 23.67], [5.162, 0.587, 21.905], [10.23, 9.831, 19.832], [4.848, 9.507, 17.884], [7.961, 7.759, 17.998], [0.382, 6.611, 16.558], [6.935, 5.912, 18.578], [8.944, 2.441, 15.534], [5.164, 5.84, 21.901], [5.314, 5.134, 13.868], [6.91, 3.356, 23.66], [3.524, 1.748, 19.839], [3.411, 9.973, 22.198], [4.817, 7.853, 16.642], [3.418, 6.162, 23.718], [6.898, 2.038, 19.641], [8.665, 0.583, 21.91], [10.702, 4.521, 20.083], [10.266, 2.03, 19.653], [8.754, 1.9, 17.548], [3.412, 0.917, 23.72], [6.602, 6.347, 16.44], [1.66, 0.585, 21.911], [5.16, 3.313, 21.706], [6.912, 9.974, 22.198], [3.364, 9.468, 19.988], [6.914, 6.163, 23.717], [3.416, 4.312, 20.028], [8.668, 3.308, 21.708], [8.665, 5.836, 21.906], [3.401, 0.387, 18.359], [5.21, 3.056, 19.516], [5.161, 2.063, 23.29], [5.166, 7.309, 23.296], [10.413, 6.161, 23.722], [10.414, 4.723, 22.194], [5.016, 7.007, 18.459], [1.664, 7.308, 23.3], [5.66, 4.321, 17.897], [6.915, 8.605, 23.67], [6.954, 7.148, 20.165], [5.164, 8.562, 21.714], [6.91, 0.916, 23.718], [1.366, 8.45, 19.662], [7.041, 5.199, 11.844], [1.516, 9.662, 17.932], [0.25, 1.489, 11.828], [6.005, 10.062, 14.205], [6.878, 4.494, 20.09], [4.851, 1.773, 17.698], [8.778, 6.57, 14.634], [8.821, 1.565, 13.69], [1.902, 6.878, 18.726], [3.08, 0.968, 16.159], [4.052, 3.222, 15.661], [8.163, 7.863, 16.032], [8.464, 8.348, 19.821], [10.564, 5.787, 14.763], [5.745, 9.275, 11.582], [3.45, 6.172, 13.956], [2.994, 7.775, 12.935], [1.107, 8.525, 16.27], [4.085, 6.073, 15.8], [0.787, 7.937, 14.335], [3.042, 8.438, 15.935], [5.428, 8.553, 19.676], [0.536, 8.099, 11.798]]}, "run_times": ["melt and quench of 2 cells with the learned potential PET-MAD, 64 runs (167 atoms): 2,105 to 6,058 s each on 4 vCPUs (AMD EPYC, Intel Xeon).", "r²SCAN relaxation, 128 runs (167 atoms): 113 to 1,350 s each on 16 vCPUs (AMD EPYC, Intel Xeon).", "HSE06 single point, 4 runs (167 atoms): 551 to 1,048 s each on 16 vCPUs (Intel Xeon)."]}